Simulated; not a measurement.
{"formula": "Rb4CaPu3O12", "space_group": "Im-3m", "property": "magnetic ground state among collinear orders", "method": {"name": "r²SCAN", "program": "dft", "known_error": "On compounds of Ce, Yb and the actinides in our tests, it told rightly whether a magnet has a net moment or is an antiferromagnet in 29 of 41, and gave moments to 30 of 43 that have no magnetic order."}, "notes": ["The moments are spins alone, and a site's is that within a sphere whose radius is about 0.4 of its atom's shortest bond.", "A label such as O1 counts that element's sites, in the structure's order.", "The values with spin–orbit coupling rest on a further run, with no atom moved and the spins started along c. All the others leave it out. A small change in an actinide's spin doesn't show that the coupling matters little.", "A partly filled 5f shell has several states in r²SCAN, and a calculation can end in one that is up to 0.1 eV per atom above the lowest, with another gap and another ranking of the magnetic orders.", "The moments on plutonium are the spins alone, without the orbital moment, which opposes the spin and is usually as large or larger. The real moments on plutonium, and their order, may be quite different, or they may vanish.", "r²SCAN puts the filled 5f levels of plutonium too high and the empty ones too low, so the real gap may be much wider than r²SCAN's, as it was by 1.5 to 2 eV in our tests of three dioxides.", "The ground state's two gaps alone don't show whether spin–orbit coupling has inverted the bands.", "With spin–orbit coupling a gap in r²SCAN is usually too narrow, unless the bands are inverted, so it needn't be nearer the real one than the gap without."], "caution": "Some of these results are doubtful; see the notes after them.", "values": {"magnetic_order": "ferromagnetic", "kind_of_order_is_decided_in_this_method": true, "net_moment_μB_per_formula_unit": 6.0, "magnetisation_T": 0.22, "site_moments_μB": {"Pu": 1.97, "O1": -0.11, "O2": -0.12}, "with_spin_orbit": {"sizes_of_spin_moments_μB": {"Pu": 1.81}, "net_spin_moment_μB_per_formula_unit": 5.65}, "without_it_on_the_same_k_points": {"sizes_of_spin_moments_μB": {"Pu": 1.97}, "net_spin_moment_μB_per_formula_unit": 6.0}, "list_of_orders": [{"order": "parallel spins", "energy_meV_per_magnetic_atom": 0}, {"order": "spins opposed in 1/6 of the Pu–Pu pairs at 4.30 Å and 1/3 at 6.08 Å", "energy_meV_per_magnetic_atom": 7.0}, {"order": "spins opposed in 1/3 of the Pu–Pu pairs at 4.30 Å and half at 6.08 Å", "energy_meV_per_magnetic_atom": 13.6}, {"order": "spins opposed in 1/3 of the Pu–Pu pairs at 4.30 Å and 2/3 at 6.08 Å", "energy_meV_per_magnetic_atom": 14.5}, {"order": "spins opposed in all of the Pu–Pu pairs at 4.30 Å and none at 6.08 Å", "energy_meV_per_magnetic_atom": 41}]}, "structure": {"cell": {"a": 8.595}, "sites": [["Rb", "8c", 0.25, 0.25, 0.25], ["Ca", "2a", 0, 0, 0], ["Pu", "6b", 0, 0.5, 0.5], ["O", "12d", 0.25, 0, 0.5], ["O", "12e", 0.277, 0, 0]], "relaxed_in": "r²SCAN", "starting_structure": "a calculated one from the Alexandria database"}, "ground_state": {"method": "r²SCAN", "program": "dft", "energy_above_hull_meV_per_atom": 0}, "notes_on_the_results": {"notes": ["By their coarse meshes of k-points, the list's energies can be several meV off.", "The pairs that O bridges at over 140° are Pu–O–Pu at 4.30 Å (180°).", "This is the lowest state found from seven collinear starts. The list's distances and energies, per Pu, are from rougher runs with fewer k-points, on the structure relaxed from parallel spins. With the full k-points, and relaxed only where that promised a gain, the best other state of short period (spins opposed in 1/3 of the pairs at 4.30 Å and half at 6.08 Å) lies 13.2 meV per Pu higher. An order that turns over less often, as with two layers up and two down, or unevenly, as with one spin in four, lies closer to parallel spins, at +6.7 meV per Pu with the full k-points, but isn't counted as the best other state. The list leaves out further states, from +28 up."]}}